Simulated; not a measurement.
{"formula": "K6NpO6", "space_group": "R-3", "property": "magnetic ground state among collinear orders", "method": {"name": "r²SCAN", "program": "dft", "known_error": "On compounds of Ce, Yb and the actinides in our tests, it told rightly whether a magnet has a net moment or is an antiferromagnet in 29 of 41, and gave moments to 30 of 43 that have no magnetic order."}, "notes": ["The moments are spins alone, and a site's is that within a sphere whose radius is about 0.4 of its atom's shortest bond.", "The values with spin–orbit coupling rest on a further run, with no atom moved and the spins started along c. All the others leave it out. A small change in an actinide's spin doesn't show that the coupling matters little.", "A partly filled 5f shell has several states in r²SCAN, and a calculation can end in one that is up to 0.1 eV per atom above the lowest, with another gap and another ranking of the magnetic orders.", "The moments on neptunium are the spins alone, without the orbital moment, which opposes the spin and is usually as large or larger. The real moments on neptunium, and their order, may be quite different, or they may vanish.", "r²SCAN puts the filled 5f levels of neptunium too high and the empty ones too low, so the real gap may be much wider than r²SCAN's, as it was by 1.5 to 2 eV in our tests of three dioxides.", "With spin–orbit coupling a gap in r²SCAN is usually too narrow, so it needn't be nearer the real one than the gap without."], "caution": "Some of these results are doubtful; see the notes after them.", "structure": {"cell": {"a": 10.169, "c": 8.171}, "sites": [["K", "18f", 0.0477, 0.2601, 0.6628], ["Np", "3a", 0, 0, 0], ["O", "18f", 0.0371, 0.1842, 0.1483]], "relaxed_in": "r²SCAN", "starting_structure": "a guess, made by putting other elements into another crystal's structure, and relaxing or resizing it with learned potentials"}, "values": {"magnetic_order": "ferromagnetic", "kind_of_order_is_decided_in_this_method": false, "net_moment_μB_per_formula_unit": 1.0, "magnetisation_T": 0.048, "site_moments_μB": {"Np": 1.06, "O": -0.05}, "with_spin_orbit": {"sizes_of_spin_moments_μB": {"Np": 0.98}, "net_spin_moment_μB_per_formula_unit": 0.95}, "without_it_on_the_same_k_points": {"sizes_of_spin_moments_μB": {"Np": 1.06}, "net_spin_moment_μB_per_formula_unit": 1.0}, "list_of_orders": [{"order": "spins opposed in 1/3 of the Np–Np pairs at 6.47 Å", "energy_meV_per_magnetic_atom": 0.0}, {"order": "parallel spins", "energy_meV_per_magnetic_atom": 0}, {"order": "spins opposed in 2/3 of the Np–Np pairs at 6.47 Å", "energy_meV_per_magnetic_atom": 0.0}, {"order": "spins opposed in all of the Np–Np pairs at 6.47 Å", "energy_meV_per_magnetic_atom": 0.1}]}, "ground_state": {"method": "r²SCAN", "program": "dft", "energy_above_hull_meV_per_atom": 0}, "notes_on_the_results": {"notes": ["By their coarse meshes of k-points, the list's energies can be several meV off.", "The lowest orders that were compared lie within 1 meV per magnetic atom of each other, so in this method the crystal would order only below about 10 K, if at all, unless other pairs of spins couple more strongly.", "The magnetic order is undecided, since the lowest states are too close to rank with confidence. One of them has opposed spins and no net moment, and the values are for another.", "No state is clearly lower than this one, of those found from eight collinear starts. The list's distances and energies, per Np, are from rougher runs with fewer k-points, on the structure relaxed from parallel spins. With the full k-points, and relaxed only where that promised a gain, the best other state lies 0.1 meV per Np lower. That is so slight that parallel spins are shown by convention. The list leaves out the state without moments, which lies at +661."]}}